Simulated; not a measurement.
{"series": "Reductive elimination of H–X from BH2X, in the gas", "what_changes": "the ligand X", "about": "These values are gathered from the members' own records, and the series may have further members that aren't given here. A pair of members is compared in the methods that have both. The methods disagree on it if two put it in opposite orders, each by more than any stated margin, and it's otherwise too close to tell if one is within that margin. Signs are counted likewise. A percentage is null where the mean size is within the margin. Agreement between methods doesn't show that they're right.", "quantities": [{"quantity": "the reaction's enthalpy at 298 K, in kJ/mol", "methods_and_checks": ["Single points, in Gaussian bases, on PBE0-D3(BJ) structures, with shared vibrational and spin–orbit terms. CCSD(T) is in a triple-zeta basis, with MP2's correction to quadruple zeta. A member may never have been made. The check that follows covers only the members that are marked as within it. On 16 measured enthalpies of reductive elimination (of H2, CH4, SiH4 or a halogen, mostly from groups 13 and 14), ωB97M-V is off by a mean of 11 kJ/mol (3.7%), and passes the marks that were set beforehand."], "members": [{"member": "BH3 (X = H)", "note": "The DFT code warned of BH in r²SCAN-D4 (unstable start), so that method's value is less sure.", "ωB97M-V": 353.9, "PBE0-D3(BJ)": 372.6, "r²SCAN-D4": 368.8, "ωB97M(2)": 358.5, "CCSD(T)": 335.6}, {"member": "BH2Me (X = Me)", "note": "The DFT code warned of BH in r²SCAN-D4 (unstable start), so that method's value is less sure.", "ωB97M-V": 352.6, "PBE0-D3(BJ)": 373.5, "r²SCAN-D4": 371.9, "ωB97M(2)": 354.9, "CCSD(T)": 331.2}, {"member": "BH2Et (X = Et)", "note": "The DFT code warned of BH in r²SCAN-D4 (unstable start), so that method's value is less sure.", "ωB97M-V": 353.6, "PBE0-D3(BJ)": 374.1, "r²SCAN-D4": 372.9, "ωB97M(2)": 355.8, "CCSD(T)": 332.1}, {"member": "BH2(nPr) (X = nPr, propyl)", "note": "The DFT code warned of BH in r²SCAN-D4 (unstable start), so that method's value is less sure.", "ωB97M-V": 354.7, "PBE0-D3(BJ)": 375.1, "r²SCAN-D4": 374.0, "ωB97M(2)": 357.0, "CCSD(T)": 333.4}, {"member": "BH2(iPr) (X = iPr, isopropyl)", "note": "The DFT code warned of BH in r²SCAN-D4 (unstable start), so that method's value is less sure.", "ωB97M-V": 350.4, "PBE0-D3(BJ)": 370.5, "r²SCAN-D4": 369.5, "ωB97M(2)": 352.9, "CCSD(T)": 329.3}, {"member": "BH2(iBu) (X = iBu, isobutyl)", "note": "The DFT code warned of BH in r²SCAN-D4 (unstable start), so that method's value is less sure.", "ωB97M-V": 355.3, "PBE0-D3(BJ)": 375.7, "r²SCAN-D4": 374.5, "ωB97M(2)": 357.5, "CCSD(T)": 334.0}, {"member": "BH2(tBu) (X = tBu, tert-butyl)", "note": "The DFT code warned of BH in r²SCAN-D4 (unstable start), so that method's value is less sure.", "ωB97M-V": 346.2, "PBE0-D3(BJ)": 365.8, "r²SCAN-D4": 365.6, "ωB97M(2)": 349.5, "CCSD(T)": 326.5}, {"member": "BH2(CF3) (X = CF3, trifluoromethyl)", "note": "The DFT code warned of BH in r²SCAN-D4 (unstable start), so that method's value is less sure. Its own record has more doubts.", "ωB97M-V": 335.7, "PBE0-D3(BJ)": 352.0, "r²SCAN-D4": 355.4, "ωB97M(2)": 338.2, "CCSD(T)": 313.9}, {"member": "BH2(vinyl) (X = vinyl, vinyl)", "note": "The DFT code warned of BH in r²SCAN-D4 (unstable start), so that method's value is less sure.", "ωB97M-V": 375.7, "PBE0-D3(BJ)": 398.2, "r²SCAN-D4": 397.7, "ωB97M(2)": 380.8, "CCSD(T)": 356.2}, {"member": "BH2Ph (X = Ph)", "note": "The DFT code warned of BH in r²SCAN-D4 (unstable start), so that method's value is less sure.", "ωB97M-V": 378.7, "PBE0-D3(BJ)": 401.7, "r²SCAN-D4": 401.5, "ωB97M(2)": 385.0, "CCSD(T)": 360.9}, {"member": "BH2(SiH3) (X = SiH3, silyl)", "note": "The DFT code warned of BH in r²SCAN-D4 (unstable start), so that method's value is less sure.", "ωB97M-V": 320.3, "PBE0-D3(BJ)": 348.6, "r²SCAN-D4": 345.1, "ωB97M(2)": 323.1, "CCSD(T)": 304.1}, {"member": "BH2(SiMe3) (X = SiMe3, trimethylsilyl)", "note": "The DFT code warned of BH in r²SCAN-D4 (unstable start), so that method's value is less sure.", "ωB97M-V": 312.6, "PBE0-D3(BJ)": 340.4, "r²SCAN-D4": 336.5, "ωB97M(2)": 315.9, "CCSD(T)": 297.5}, {"member": "BH2F (X = F)", "note": "The DFT code warned of BH in r²SCAN-D4 (unstable start), so that method's value is less sure.", "ωB97M-V": 489.9, "PBE0-D3(BJ)": 505.1, "r²SCAN-D4": 512.0, "ωB97M(2)": 493.9, "CCSD(T)": 469.8}, {"member": "BH2Br (X = Br)", "note": "The DFT code warned of BH in r²SCAN-D4 (unstable start), so that method's value is less sure. Its own record has more doubts.", "ωB97M-V": 428.5, "PBE0-D3(BJ)": 451.6, "r²SCAN-D4": 452.5, "ωB97M(2)": 435.2, "CCSD(T)": 413.2}, {"member": "BH2I (X = I)", "note": "The DFT code warned of BH in r²SCAN-D4 (unstable start), so that method's value is less sure.", "ωB97M-V": 410.7, "PBE0-D3(BJ)": 436.7, "r²SCAN-D4": 436.8, "ωB97M(2)": 418.7, "CCSD(T)": 397.8}, {"member": "BH2(NCO) (X = NCO, isocyanato)", "note": "The DFT code warned of BH in r²SCAN-D4 (unstable start), so that method's value is less sure.", "ωB97M-V": 458.5, "PBE0-D3(BJ)": 480.9, "r²SCAN-D4": 481.8, "ωB97M(2)": 463.0, "CCSD(T)": 438.3}, {"member": "BH2(NH2) (X = NH2, amido)", "note": "The DFT code warned of the saddle in ωB97M-V (changed spin), so that method's value is less sure. Its own record has more doubts.", "ωB97M-V": 492.9, "PBE0-D3(BJ)": 513.0, "r²SCAN-D4": 514.0, "ωB97M(2)": 497.2, "CCSD(T)": 472.0}, {"member": "BH2(NHMe) (X = NHMe, methylamido)", "note": "The DFT code warned of the saddle in ωB97M-V (changed spin), so that method's value is less sure. Its own record has more doubts.", "ωB97M-V": 506.7, "PBE0-D3(BJ)": 527.2, "r²SCAN-D4": 528.9, "ωB97M(2)": 512.0, "CCSD(T)": 487.3}, {"member": "BH2(NHtBu) (X = NHtBu, tert-butylamido)", "note": "The DFT code warned of the saddle in ωB97M-V (changed spin), so that method's value is less sure. Its own record has more doubts.", "ωB97M-V": 499.3, "PBE0-D3(BJ)": 519.8, "r²SCAN-D4": 520.7, "ωB97M(2)": 504.5, "CCSD(T)": 480.1}, {"member": "BH2(NMe2) (X = NMe2, dimethylamido)", "note": "The DFT code warned of the saddle in ωB97M-V (changed spin), so that method's value is less sure. Its own record has more doubts.", "ωB97M-V": 511.4, "PBE0-D3(BJ)": 531.4, "r²SCAN-D4": 533.3, "ωB97M(2)": 518.0, "CCSD(T)": 494.0}, {"member": "BH2(NEtMe) (X = NEtMe, ethylmethylamido)", "note": "The DFT code warned of the saddle in ωB97M-V (changed spin), so that method's value is less sure. Its own record has more doubts.", "ωB97M-V": 507.6, "PBE0-D3(BJ)": 527.4, "r²SCAN-D4": 528.6, "ωB97M(2)": 514.1, "CCSD(T)": 490.4}, {"member": "BH2(NEt2) (X = NEt2, diethylamido)", "note": "The DFT code warned of the saddle in ωB97M-V (changed spin), so that method's value is less sure. Its own record has more doubts.", "ωB97M-V": 504.4, "PBE0-D3(BJ)": 523.9, "r²SCAN-D4": 524.6, "ωB97M(2)": 510.8, "CCSD(T)": 487.4}, {"member": "BH2(NiPr2) (X = NiPr2, diisopropylamido)", "note": "The DFT code warned of the saddle in ωB97M-V (changed spin), so that method's value is less sure. Its own record has more doubts.", "ωB97M-V": 500.7, "PBE0-D3(BJ)": 519.7, "r²SCAN-D4": 520.4, "ωB97M(2)": 506.5, "CCSD(T)": 483.0}, {"member": "BH2(OH) (X = OH, hydroxo)", "note": "The DFT code warned of the saddle in r²SCAN-D4 (changed spin, unstable start), so that method's value is less sure. Its own record has more doubts.", "ωB97M-V": 487.9, "PBE0-D3(BJ)": 505.4, "r²SCAN-D4": 509.5, "ωB97M(2)": 492.6, "CCSD(T)": 468.2}, {"member": "BH2(OMe) (X = OMe, methoxo)", "note": "The DFT code warned of BH in r²SCAN-D4 (unstable start), so that method's value is less sure.", "ωB97M-V": 499.4, "PBE0-D3(BJ)": 516.5, "r²SCAN-D4": 521.1, "ωB97M(2)": 505.0, "CCSD(T)": 481.2}, {"member": "BH2(OEt) (X = OEt, ethoxo)", "note": "The DFT code warned of BH in r²SCAN-D4 (unstable start), so that method's value is less sure.", "ωB97M-V": 500.0, "PBE0-D3(BJ)": 517.3, "r²SCAN-D4": 521.6, "ωB97M(2)": 505.7, "CCSD(T)": 482.1}, {"member": "BH2(OiPr) (X = OiPr, isopropoxo)", "note": "The DFT code warned of BH in r²SCAN-D4 (unstable start), so that method's value is less sure.", "ωB97M-V": 500.6, "PBE0-D3(BJ)": 517.7, "r²SCAN-D4": 521.9, "ωB97M(2)": 506.5, "CCSD(T)": 482.8}, {"member": "BH2(OtBu) (X = OtBu, tert-butoxo)", "note": "The DFT code warned of BH in r²SCAN-D4 (unstable start), so that method's value is less sure.", "ωB97M-V": 494.2, "PBE0-D3(BJ)": 510.7, "r²SCAN-D4": 514.9, "ωB97M(2)": 499.3, "CCSD(T)": 475.9}, {"member": "BH2(OSiMe3) (X = OSiMe3, trimethylsiloxo)", "note": "The DFT code warned of BH in r²SCAN-D4 (unstable start), so that method's value is less sure.", "ωB97M-V": 492.4, "PBE0-D3(BJ)": 509.6, "r²SCAN-D4": 512.8, "ωB97M(2)": 496.6, "CCSD(T)": 473.6}, {"member": "BH2(SMe) (X = SMe, methanethiolato)", "note": "The DFT code warned of the saddle in ωB97M-V (changed spin), so that method's value is less sure. Its own record has more doubts.", "ωB97M-V": 451.1, "PBE0-D3(BJ)": 477.2, "r²SCAN-D4": 479.6, "ωB97M(2)": 457.1, "CCSD(T)": 433.7}], "agreement": {"margin": 4.0, "all methods": {"on_each_member's_sign": {"agree": 30, "disagree": 0}, "on_each_pair's_order": {"agree": 388, "disagree": 0, "too_close_to_tell": 47}}, "PBE0-D3(BJ) against ωB97M-V": {"on_each_member's_sign": {"agree": 30, "disagree": 0}, "on_each_pair's_order": {"agree": 396, "disagree": 0, "too_close_to_tell": 39}, "mean_difference": 20.4, "mean_absolute_difference_as_percent_of_the_mean_size": 4.7, "mean_absolute_difference_in_changes_between_members_as_percent_of_their_mean_size": 4.5}, "r²SCAN-D4 against ωB97M-V": {"on_each_member's_sign": {"agree": 30, "disagree": 0}, "on_each_pair's_order": {"agree": 391, "disagree": 0, "too_close_to_tell": 44}, "mean_difference": 21.4, "mean_absolute_difference_as_percent_of_the_mean_size": 5.0, "mean_absolute_difference_in_changes_between_members_as_percent_of_their_mean_size": 3.3}, "ωB97M(2) against ωB97M-V": {"on_each_member's_sign": {"agree": 30, "disagree": 0}, "on_each_pair's_order": {"agree": 397, "disagree": 0, "too_close_to_tell": 38}, "mean_difference": 4.66, "mean_absolute_difference_as_percent_of_the_mean_size": 1.1, "mean_absolute_difference_in_changes_between_members_as_percent_of_their_mean_size": 2.3}, "CCSD(T) against ωB97M-V": {"on_each_member's_sign": {"agree": 30, "disagree": 0}, "on_each_pair's_order": {"agree": 397, "disagree": 0, "too_close_to_tell": 38}, "mean_difference": -18.7, "mean_absolute_difference_as_percent_of_the_mean_size": 4.3, "mean_absolute_difference_in_changes_between_members_as_percent_of_their_mean_size": 3.0}}}, {"quantity": "the saddle point's enthalpy over the separate reactants at 298 K, in kJ/mol", "methods_and_checks": ["Single points, in Gaussian bases, on PBE0-D3(BJ) structures, with shared vibrational and spin–orbit terms. CCSD(T) is in a triple-zeta basis, with MP2's correction to quadruple zeta. A member may never have been made. The check that follows covers only the members that are marked as within it. A check on 9 measured activation energies (of β-hydride elimination from alkyls of B, Al and Ga, and of the decay of SiH4, Si2H6 and GeH4) missed its marks, as only 5 gave a saddle in PBE0. With ωB97M-V added for such saddles, 9 of the same cases give one, and ωB97M-V is off by a mean of 10 kJ/mol (6.3%), and most on Si2H6, whose saddle lies under its products. Its changes between like molecules are 83% off, and too few are clear for a verdict."], "members": [{"member": "BH3 (X = H)", "note": "PBE0-D3(BJ) gave no saddle here that could be followed down to both sides, so for this barrier the structures and vibrations of the saddle and the reactants are ωB97M-V's. The DFT code warned of BH in r²SCAN-D4 (unstable start), so that method's value is less sure.", "ωB97M-V": 354.2, "PBE0-D3(BJ)": 360.3, "r²SCAN-D4": 356.8, "ωB97M(2)": 362.4, "CCSD(T)": 343.8}, {"member": "BH2Me (X = Me)", "note": "The DFT code warned of BH in r²SCAN-D4 (unstable start), so that method's value is less sure.", "ωB97M-V": 395.6, "PBE0-D3(BJ)": 388.8, "r²SCAN-D4": 378.1, "ωB97M(2)": 401.1, "CCSD(T)": 386.7}, {"member": "BH2(nPr) (X = nPr, propyl)", "note": "The DFT code warned of BH in r²SCAN-D4 (unstable start), so that method's value is less sure.", "ωB97M-V": 392.1, "PBE0-D3(BJ)": 383.9, "r²SCAN-D4": 371.9, "ωB97M(2)": 396.3, "CCSD(T)": 381.6}, {"member": "BH2(iBu) (X = iBu, isobutyl)", "note": "The DFT code warned of BH in r²SCAN-D4 (unstable start), so that method's value is less sure.", "ωB97M-V": 391.7, "PBE0-D3(BJ)": 383.9, "r²SCAN-D4": 372.0, "ωB97M(2)": 395.4, "CCSD(T)": 380.9}, {"member": "BH2(CF3) (X = CF3, trifluoromethyl)", "note": "The DFT code warned of BH in r²SCAN-D4 (unstable start), so that method's value is less sure. Its own record has more doubts.", "ωB97M-V": 405.6, "PBE0-D3(BJ)": 396.0, "r²SCAN-D4": 381.7, "ωB97M(2)": 412.0, "CCSD(T)": 392.1}, {"member": "BH2(vinyl) (X = vinyl, vinyl)", "note": "In enthalpy the saddle lies below the separate products, so parting those takes more than this barrier. The DFT code warned of BH in r²SCAN-D4 (unstable start), so that method's value is less sure.", "ωB97M-V": 230.5, "PBE0-D3(BJ)": 219.1, "r²SCAN-D4": 218.6, "ωB97M(2)": 240.9, "CCSD(T)": 248.0}, {"member": "BH2Ph (X = Ph)", "note": "The DFT code warned of BH in r²SCAN-D4 (unstable start), so that method's value is less sure.", "ωB97M-V": 415.2, "PBE0-D3(BJ)": 407.3, "r²SCAN-D4": 393.5, "ωB97M(2)": 422.3, "CCSD(T)": 407.3}, {"member": "BH2F (X = F)", "note": "In enthalpy the saddle lies below the separate products, so parting those takes more than this barrier. The DFT code warned of BH in r²SCAN-D4 (unstable start), so that method's value is less sure.", "ωB97M-V": 474.2, "PBE0-D3(BJ)": 477.9, "r²SCAN-D4": 477.0, "ωB97M(2)": 481.6, "CCSD(T)": 470.8}, {"member": "BH2Br (X = Br)", "note": "In enthalpy the saddle lies below the separate products, so parting those takes more than this barrier. The DFT code warned of BH in r²SCAN-D4 (unstable start), so that method's value is less sure. Its own record has more doubts.", "ωB97M-V": 418.3, "PBE0-D3(BJ)": 430.5, "r²SCAN-D4": 431.1, "ωB97M(2)": 426.8, "CCSD(T)": 408.0}, {"member": "BH2I (X = I)", "note": "In enthalpy the saddle lies below the separate products, so parting those takes more than this barrier. The DFT code warned of BH in r²SCAN-D4 (unstable start), so that method's value is less sure.", "ωB97M-V": 402.6, "PBE0-D3(BJ)": 415.1, "r²SCAN-D4": 415.2, "ωB97M(2)": 412.3, "CCSD(T)": 393.4}, {"member": "BH2(NH2) (X = NH2, amido)", "note": "In enthalpy the saddle lies below the separate products, so parting those takes more than this barrier. The DFT code warned of the saddle in ωB97M-V (changed spin), so that method's value is less sure. The DFT code warned of the saddle in ωB97M(2) (changed spin), so that method's value is less sure. The DFT code warned of the saddle in r²SCAN-D4 (changed spin, unstable start), so that method's value is less sure. Its own record has more doubts.", "ωB97M-V": 453.1, "PBE0-D3(BJ)": 449.0, "r²SCAN-D4": 446.2, "ωB97M(2)": 462.0, "CCSD(T)": 452.8}, {"member": "BH2(NHMe) (X = NHMe, methylamido)", "note": "In enthalpy the saddle lies below the separate products, so parting those takes more than this barrier. The DFT code warned of the saddle in ωB97M-V (changed spin), so that method's value is less sure. The DFT code warned of the saddle in ωB97M(2) (changed spin), so that method's value is less sure. The DFT code warned of the saddle in r²SCAN-D4 (changed spin), so that method's value is less sure. Its own record has more doubts.", "ωB97M-V": 444.1, "PBE0-D3(BJ)": 440.9, "r²SCAN-D4": 437.8, "ωB97M(2)": 451.7, "CCSD(T)": 443.0}, {"member": "BH2(NHtBu) (X = NHtBu, tert-butylamido)", "note": "In enthalpy the saddle lies below the separate products, so parting those takes more than this barrier. The DFT code warned of the saddle in ωB97M-V (changed spin), so that method's value is less sure. The DFT code warned of the saddle in ωB97M(2) (changed spin), so that method's value is less sure. The DFT code warned of the saddle in r²SCAN-D4 (changed spin, unstable start), so that method's value is less sure. Its own record has more doubts.", "ωB97M-V": 433.3, "PBE0-D3(BJ)": 429.2, "r²SCAN-D4": 425.8, "ωB97M(2)": 440.5, "CCSD(T)": 432.3}, {"member": "BH2(NMe2) (X = NMe2, dimethylamido)", "note": "In enthalpy the saddle lies below the separate products, so parting those takes more than this barrier. The DFT code warned of the saddle in ωB97M-V (changed spin), so that method's value is less sure. The DFT code warned of the saddle in ωB97M(2) (changed spin), so that method's value is less sure. The DFT code warned of the saddle in r²SCAN-D4 (changed spin), so that method's value is less sure. Its own record has more doubts.", "ωB97M-V": 440.3, "PBE0-D3(BJ)": 437.1, "r²SCAN-D4": 432.2, "ωB97M(2)": 446.9, "CCSD(T)": 437.9}, {"member": "BH2(NEtMe) (X = NEtMe, ethylmethylamido)", "note": "In enthalpy the saddle lies below the separate products, so parting those takes more than this barrier. The DFT code warned of the saddle in ωB97M-V (changed spin), so that method's value is less sure. The DFT code warned of the saddle in ωB97M(2) (changed spin), so that method's value is less sure. The DFT code warned of the saddle in r²SCAN-D4 (changed spin), so that method's value is less sure. Its own record has more doubts.", "ωB97M-V": 436.6, "PBE0-D3(BJ)": 433.6, "r²SCAN-D4": 428.2, "ωB97M(2)": 443.2, "CCSD(T)": 434.4}, {"member": "BH2(NEt2) (X = NEt2, diethylamido)", "note": "In enthalpy the saddle lies below the separate products, so parting those takes more than this barrier. The DFT code warned of the saddle in ωB97M-V (changed spin), so that method's value is less sure. The DFT code warned of the saddle in ωB97M(2) (changed spin), so that method's value is less sure. The DFT code warned of the saddle in r²SCAN-D4 (changed spin, unstable start), so that method's value is less sure. Its own record has more doubts.", "ωB97M-V": 435.3, "PBE0-D3(BJ)": 432.5, "r²SCAN-D4": 427.6, "ωB97M(2)": 442.2, "CCSD(T)": 433.7}, {"member": "BH2(NiPr2) (X = NiPr2, diisopropylamido)", "note": "In enthalpy the saddle lies below the separate products, so parting those takes more than this barrier. The DFT code warned of the saddle in ωB97M-V (changed spin), so that method's value is less sure. The DFT code warned of the saddle in ωB97M(2) (changed spin), so that method's value is less sure. The DFT code warned of the saddle in r²SCAN-D4 (changed spin, unstable start), so that method's value is less sure. Its own record has more doubts.", "ωB97M-V": 434.8, "PBE0-D3(BJ)": 431.1, "r²SCAN-D4": 426.7, "ωB97M(2)": 440.8, "CCSD(T)": 433.3}, {"member": "BH2(OH) (X = OH, hydroxo)", "note": "In enthalpy the saddle lies below the separate products, so parting those takes more than this barrier. The DFT code warned of the saddle in r²SCAN-D4 (changed spin, unstable start), so that method's value is less sure. Its own record has more doubts.", "ωB97M-V": 468.4, "PBE0-D3(BJ)": 468.6, "r²SCAN-D4": 467.0, "ωB97M(2)": 479.0, "CCSD(T)": 470.9}, {"member": "BH2(OMe) (X = OMe, methoxo)", "note": "In enthalpy the saddle lies below the separate products, so parting those takes more than this barrier. The DFT code warned of BH in r²SCAN-D4 (unstable start), so that method's value is less sure.", "ωB97M-V": 454.5, "PBE0-D3(BJ)": 454.5, "r²SCAN-D4": 452.2, "ωB97M(2)": 463.3, "CCSD(T)": 455.8}, {"member": "BH2(OEt) (X = OEt, ethoxo)", "note": "In enthalpy the saddle lies below the separate products, so parting those takes more than this barrier. The DFT code warned of BH in r²SCAN-D4 (unstable start), so that method's value is less sure.", "ωB97M-V": 453.6, "PBE0-D3(BJ)": 453.1, "r²SCAN-D4": 450.7, "ωB97M(2)": 462.2, "CCSD(T)": 455.0}, {"member": "BH2(OiPr) (X = OiPr, isopropoxo)", "note": "In enthalpy the saddle lies below the separate products, so parting those takes more than this barrier. The DFT code warned of BH in r²SCAN-D4 (unstable start), so that method's value is less sure.", "ωB97M-V": 453.4, "PBE0-D3(BJ)": 451.3, "r²SCAN-D4": 447.9, "ωB97M(2)": 461.8, "CCSD(T)": 454.5}, {"member": "BH2(OtBu) (X = OtBu, tert-butoxo)", "note": "In enthalpy the saddle lies below the separate products, so parting those takes more than this barrier. The DFT code warned of BH in r²SCAN-D4 (unstable start), so that method's value is less sure.", "ωB97M-V": 445.6, "PBE0-D3(BJ)": 440.2, "r²SCAN-D4": 435.7, "ωB97M(2)": 452.9, "CCSD(T)": 446.3}, {"member": "BH2(OSiMe3) (X = OSiMe3, trimethylsiloxo)", "note": "In enthalpy the saddle lies below the separate products, so parting those takes more than this barrier. The DFT code warned of BH in r²SCAN-D4 (unstable start), so that method's value is less sure.", "ωB97M-V": 452.5, "PBE0-D3(BJ)": 451.4, "r²SCAN-D4": 452.1, "ωB97M(2)": 461.3, "CCSD(T)": 454.7}, {"member": "BH2(SMe) (X = SMe, methanethiolato)", "note": "In enthalpy the saddle lies below the separate products, so parting those takes more than this barrier. The DFT code warned of the saddle in ωB97M-V (changed spin), so that method's value is less sure. The DFT code warned of the saddle in ωB97M(2) (changed spin), so that method's value is less sure. The DFT code warned of the saddle in r²SCAN-D4 (changed spin), so that method's value is less sure. Its own record has more doubts.", "ωB97M-V": 414.3, "PBE0-D3(BJ)": 407.7, "r²SCAN-D4": 401.1, "ωB97M(2)": 422.2, "CCSD(T)": 410.7}], "agreement": {"margin": 4.0, "all methods": {"on_each_member's_sign": {"agree": 24, "disagree": 0}, "on_each_pair's_order": {"agree": 240, "disagree": 4, "too_close_to_tell": 32}}, "PBE0-D3(BJ) against ωB97M-V": {"on_each_member's_sign": {"agree": 24, "disagree": 0}, "on_each_pair's_order": {"agree": 243, "disagree": 2, "too_close_to_tell": 31}, "mean_difference": -2.37, "mean_absolute_difference_as_percent_of_the_mean_size": 1.2, "mean_absolute_difference_in_changes_between_members_as_percent_of_their_mean_size": 14.1}, "r²SCAN-D4 against ωB97M-V": {"on_each_member's_sign": {"agree": 24, "disagree": 0}, "on_each_pair's_order": {"agree": 241, "disagree": 4, "too_close_to_tell": 31}, "mean_difference": -7.2, "mean_absolute_difference_as_percent_of_the_mean_size": 2.3, "mean_absolute_difference_in_changes_between_members_as_percent_of_their_mean_size": 23.2}, "ωB97M(2) against ωB97M-V": {"on_each_member's_sign": {"agree": 24, "disagree": 0}, "on_each_pair's_order": {"agree": 249, "disagree": 0, "too_close_to_tell": 27}, "mean_difference": 7.55, "mean_absolute_difference_as_percent_of_the_mean_size": 1.8, "mean_absolute_difference_in_changes_between_members_as_percent_of_their_mean_size": 4.2}, "CCSD(T) against ωB97M-V": {"on_each_member's_sign": {"agree": 24, "disagree": 0}, "on_each_pair's_order": {"agree": 249, "disagree": 0, "too_close_to_tell": 27}, "mean_difference": -3.0, "mean_absolute_difference_as_percent_of_the_mean_size": 1.2, "mean_absolute_difference_in_changes_between_members_as_percent_of_their_mean_size": 15.1}}}]}